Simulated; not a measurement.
{"formula": "Na2BaCoV2O8", "space_group": "P-3", "property": "effective masses", "method": {"name": "r²SCAN+U without spin–orbit coupling or phonons, as the bare bands' conductivity masses, averaged over each edge's carriers at 300 K", "program": "The DFT code and BoltzTraP2 26.3.1"}, "notes": ["A carrier's mass is the harmonic mean over directions.", "The distance to the next band is the least at one k-point, among the states within 0.1 eV of the edge.", "The masses are averaged over magnetic domains.", "A density-of-states mass is that of one band with both spins which would hold as many carriers.", "The moments are held in their order, which a real crystal may have lost at 300 K. Another order, even of nearly the same energy, can halve or double a heavy mass.", "These masses can depend strongly on the U, and with the same U two codes differed by a quarter in one of our tests. Real carriers in such a crystal may hop as small polarons, which are left out.", "The remaining notes are on the crystal's structure and ground state.", "In our tests on oxides, the gap in r²SCAN with a U missed measured ones by 0.5 eV on average, and was about as often too wide as too narrow.", "r²SCAN+U can choose the wrong magnetic order, or give one to a crystal that really has none.", "With a U, an order of the d orbitals can distort a crystal far more than it really does."], "caution": "Some of these results are doubtful; see the notes after them.", "values": {"electron_mass_mₑ": 3.0, "electron_masses_by_direction_mₑ": {"in the ab plane": 2.1, "along c": 18}, "electron_density_of_states_mass_mₑ": 2.1, "effective_density_of_conduction_states_at_300_K_per_cm3": 7.6e+19, "conduction_bottom_at": "Γ", "distance_to_the_next_conduction_band_of_its_spin_eV": 0.45, "distance_to_the_conduction_bottom_of_the_other_spin_eV": 0.45, "hole_mass_mₑ": 3.8, "hole_masses_by_direction_mₑ": {"in the ab plane": 3.4, "along c": 5.1}, "hole_density_of_states_mass_mₑ": 2.5, "effective_density_of_valence_states_at_300_K_per_cm3": 9.8e+19, "valence_top_at": "L", "distance_to_the_next_valence_band_of_its_spin_eV": 0.1, "distance_to_the_valence_top_of_the_other_spin_eV": 0.54}, "structure": {"cell": {"a": 5.519, "c": 7.058}, "sites": [["Na", "2d", "1/3", "2/3", 0.3329], ["Ba", "1a", 0, 0, 0], ["Co", "1b", 0, 0, 0.5], ["V", "2d", "1/3", "2/3", 0.7634], ["O", "2d", "1/3", "2/3", 0.002], ["O", "6g", 0.1017, 0.3381, 0.6792]], "relaxed_in": "r²SCAN+U (U = 2.3 eV on Co and 1 eV on V)", "starting_structure": "a measured one from the Crystallography Open Database"}, "ground_state": {"method": "r²SCAN+U", "program": "dft", "energy_above_hull_meV_per_atom": 0, "magnetic_order": "ferromagnetic", "kind_of_order_is_decided_in_this_method": false}, "notes_on_the_results": {"notes": ["The remaining notes are on the crystal's structure and ground state.", "The crystal's relaxation began in space group P-3m1 with 14 atoms in the primitive cell, and didn't keep that symmetry.", "The magnetic order is undecided, since the lowest states are too close to rank with confidence.", "The gap depends on the order: in r²SCAN+U and on the same k-points, another state, with opposed spins and no net moment, has a gap that is 0.06 eV wider."], "on_the_method": {"known_error": "We have no test on magnets or on bands as narrow as its holes', whose masses depend strongly on the functional and the U, and whose real carriers often hop as small polarons."}}, "run_times": {"this_property": ["r²SCAN+U single point with band energies, 4 runs (14 atoms, 280 k-points, spin-polarised): from 40 s to 43 s (both of those: bands at 320 k-points) on 16 vCPUs (AMD EPYC), summing to 2.8 min.", "BoltzTraP2, band interpolation and Boltzmann transport (14 atoms, 5 bands, 415 irreducible k-points): 5 s on 4 vCPUs (AMD EPYC).", "Together these used 45 vCPU-minutes."]}}